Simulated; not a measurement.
{"formula": "SrRhSn5", "space_group": "P4/mmm", "property": "Mössbauer parameters", "of": {"nucleus": "119Sn"}, "method": {"name": "r²SCAN", "program": "dft", "known_error": "In our tests its isomer shifts missed 27 measured ones by 0.12 mm/s on average, and its splittings were typically a quarter off, and too large for tin(II)."}, "notes": ["The parameters are for atoms at rest. Velocities are for the γ ray of 23.87 keV. The splitting has the sign of eQVzz, for the excited level's tabulated quadrupole moment Q of −132 mb (Stone, IAEA, INDC(NDS)-0833, 2021). A site's number counts its element's sites in the structure's order.", "The isomer shift is against CaSnO₃ or SnO₂, from the density at the nucleus by a straight line that is fitted to the measured shifts of 27 sites. How well it ranks similar crystals hasn't been tested.", "Spin–orbit coupling is left out, which can move the gradients at and beside Sn. In our tests it moved some heavy elements' by next to nothing, and Bi's in Bi₂Se₃ by over half.", "The remaining notes are on the crystal's structure and ground state.", "r²SCAN puts grey tin, the reference for Sn, about 0.1 eV per atom too far below white tin, the metal (against the real difference in Mehl et al., arXiv:2010.07168). So a metal's formation energy can be about 0.1 eV too high for each Sn atom, as our fit to measured intermetallics also finds, with a wide scatter. That changes its energy above the hull only where elemental Sn is a competing phase."], "values": {"sites": {"Sn1": {"isomer_shift_mm_per_s": 2.7, "quadrupole_splitting_mm_per_s": -1.32, "Vzz_1e21_V_per_m2": 15.9, "asymmetry": 0, "Vzz_axis": "along c"}, "Sn2": {"isomer_shift_mm_per_s": 2.3, "quadrupole_splitting_mm_per_s": -1.4, "Vzz_1e21_V_per_m2": 16.9, "asymmetry": 0.08, "Vzz_axis": "at right angles to c"}}, "mean_isomer_shift_mm_per_s": 2.38}, "structure": {"cell": {"a": 4.733, "c": 7.864}, "sites": [["Sr", "1a", 0, 0, 0], ["Rh", "1b", 0, 0, 0.5], ["Sn", "1c", 0.5, 0.5, 0], ["Sn", "4i", 0, 0.5, 0.3095]], "relaxed_in": "r²SCAN", "starting_structure": "a calculated one from the Alexandria database"}, "ground_state": {"method": "r²SCAN", "program": "dft", "energy_above_hull_meV_per_atom": 81, "magnetic_order": "none"}, "notes_on_the_results": {"notes": ["By Löwdin's projections, Sn1's valence shell holds 1.52 s and 2.47 p electrons, of which the p orbital along the axis of Vzz holds 0.70 electrons, and the two across it 0.89 each on average; Sn2's valence shell holds 1.46 s and 2.49 p electrons, of which the p orbital along the axis of Vzz holds 0.72 electrons, and the two across it 0.88 each on average. These counts move charge from anions to cations, so they compare only between sites with like neighbours, and to about 0.03 electron. In our tests an imbalance of under 0.2 electron followed the gradient poorly. In a few test crystals an s electron was worth about +3.6 mm/s of shift, and a p electron −0.4."]}, "run_times": {"this_property": ["r²SCAN single point with electric field gradients (7 atoms, 2,268 k-points): 12 s on 16 vCPUs (AMD EPYC).", "r²SCAN single point with electric field gradients (7 atoms, 1,024 k-points): 16 s on 4 vCPUs (AMD EPYC).", "r²SCAN single point (7 atoms, 512 k-points): 18 s on 4 vCPUs (AMD EPYC).", "Together these used 5.5 vCPU-minutes."]}}